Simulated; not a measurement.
{"formula": "Cs2TeI6", "space_group": "Fm-3m", "property": "relaxed structure and ground state", "method": {"name": "r²SCAN", "program": "ABINIT 10.8.3", "in_general": "The crystal is relaxed with density functional theory in ABINIT, a plane-wave PAW code, using r²SCAN, a meta-GGA functional, with spin. DFT starts from a learned potential's guess (PET-MAD or PET-OMat) where that lies near the starting structure, and from the starting structure too where the guess goes far. A few collinear magnetic orders are tried wherever a moment survives, and the relaxation keeps the starting symmetry unless such an order lowers it. All this is at 0 K, for perfectly ordered crystals, without zero-point energy, spin–orbit coupling, a Hubbard U or long-range dispersion forces. ABINIT's PAW files are the JTH set, which was made with PBE.", "caveats": ["Spin–orbit coupling, which is left out, may narrow this gap. In our tests on 207 iodides, pooled over methods from PBE and r²SCAN to hybrids and G₀W₀, it took 0.2 eV off the gap in the median, and up to 0.5."]}, "structure": {"cell": {"a": 11.903}, "sites": [["Cs", "8c", 0.25, 0.25, 0.25], ["Te", "4a", 0, 0, 0], ["I", "24e", 0.2488, 0, 0]], "relaxed_in": "r²SCAN", "starting_structure": "a calculated one from the Materials Project", "before_relaxation": {"space_group": "Fm-3m", "cell": {"a": 11.865}, "sites": [["Cs", "8c", 0.25, 0.25, 0.25], ["Te", "4a", 0, 0, 0], ["I", "24e", 0.2493, 0, 0]]}}, "values": {"volume_Å3_per_atom": 46.85, "density_g_per_cm3": 4.55, "formation_energy_eV_per_atom": -0.953, "band_gap_eV": 1.54, "least_direct_gap_eV": 1.87, "magnetic_order": "none"}, "measured": ["Measured at an unlisted temperature: a = 11.700 Å (Manojlovic, Bulletin of the Institute of Nuclear Sciences Boris Kidrich 6, 149, 1956; COD 1534979). The relaxed volume is 5.3% larger. Only the cell is compared, since that entry's coordinates are uncertain."], "notes_on_the_results": {"notes": ["Relaxed Cs₂TeI₆: space group Fm-3m, 9 atoms in the primitive cell, 46.85 Å³ per atom, 4.55 g/cm³", "Neighbours: Cs has 12 I at 4.21 Å [CsI₁₂ cuboctahedron]. Te has 6 I at 2.96 Å [TeI₆ octahedron]. I has 1 Te at 2.96 Å and 4 Cs at 4.21 Å.", "Formation energy: −0.953 eV per atom, from bcc Cs (space group Im-3m), trigonal Te (space group P3_121) and solid I₂ (space group Cmce).", "Magnetism: no moments survive from a start with parallel spins.", "Band gap (r²SCAN): 1.54 eV, indirect, from Γ to L. The least direct gap is 1.87 eV, at L. Spin–orbit coupling, which is left out, may narrow this gap. In our tests on 207 iodides, pooled over methods from PBE and r²SCAN to hybrids and G₀W₀, it took 0.2 eV off the gap in the median, and up to 0.5."]}, "run_times": {"this_calculation": ["ABINIT, r²SCAN single point (9 atoms, 16 k-points, spin-polarised, light settings): 2.7 min on 16 vCPUs (AMD EPYC).", "The learned potential PET-OMat, finite-difference Hessian to precondition DFT's relaxation, 2 runs (9 atoms): 10 s each on 4 vCPUs (Intel Xeon).", "ABINIT, r²SCAN relaxation, 2 runs (9 atoms, 3 steps): 6.3 min (16 k-points) and 9.3 min (4×4×4 k-mesh) on 16 vCPUs (AMD EPYC).", "ABINIT, r²SCAN single point with band energies (9 atoms, 3×3×3 k-mesh, bands at 35 k-points): 4.0 min on 16 vCPUs (AMD EPYC).", "Together these used 6.0 vCPU-hours."]}}